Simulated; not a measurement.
{"formula": "LaAu9Bi2", "space_group": "R-3m", "property": "orbital make-up of the electronic states", "method": {"name": "r²SCAN, with Löwdin's projections of the states", "program": "our DFT code", "known_error": "In our tests on 61 crystals, our DFT code and VASP agreed within 0.05 eV on a centre and 1 point on a share nine times in ten, but another choice of orbitals often changes a share by 10 to 60% of itself, and typically moves a centre by 0.1 eV, or by 0.3 for an early metal's d and 0.7 for a metal's p."}, "notes": ["Our DFT code projects the states on free atoms' orbitals, made orthogonal by Löwdin's method, and our own script averages over energy, so counts and shares are approximate.", "A shell's centre is the mean energy of the middle 80% of its filled states, over all its element's atoms, and its marks are the means around their 10% and 90% points. Its count includes its share of the bonds, so a formally empty shell has one too.", "Energies are from the Fermi level, and states are counted down to −12 eV, or −17 for La 5d, Bi 6s and Bi 6p. A shell may have gaps between its marks, so its centre is a mean and needn't be a level. Weight in a distant band can pull a mark far out, and the centre too.", "Densities of states are of both spins, and are converged to about 5%, except beside narrow peaks and in dips. Those at the Fermi level are averaged over about 0.1 eV, so beside a steep edge they take in its tail.", "The rest of the states lies in shells that aren't named, such as most elements' outer s, or in no orbital, as between the atoms. Most metals' empty p shells aren't projected on, so their neighbours' counts and shares take in part of that weight.", "The d shell of La is wide enough to take in part of the neighbours' states, so its weight in the filled states and at the Fermi level can be too high.", "The f shell of La is empty in the free atom, so its count is mixed in from other states, and its weight in the filled states and at the Fermi level depends much on the projection.", "These states are calculated without spin–orbit coupling, which would split Au 5d and Bi 6p."], "structure": {"cell": {"a": 5.618, "c": 28.07}, "sites": [["La", "3a", 0, 0, 0], ["Au", "3b", 0, 0, 0.5], ["Au", "6c", 0, 0, 0.333], ["Au", "18h", 0.1657, 0.8343, 0.2505], ["Bi", "6c", 0, 0, 0.1449]], "relaxed_in": "r²SCAN", "starting_structure": "a calculated one from the Alexandria database"}, "values": {"filled_shells": {"La 5d": {"electrons_per_atom": 2.0, "centre_eV": -3.24, "lower_mark_eV": -6.6, "upper_mark_eV": -0.2}, "La 4f": {"electrons_per_atom": 0.2, "centre_eV": -2.65, "lower_mark_eV": -5.8, "upper_mark_eV": -0.2}, "Au 5d": {"electrons_per_atom": 9.7, "centre_eV": -4.47, "lower_mark_eV": -6.2, "upper_mark_eV": -2.6}, "Bi 6s": {"electrons_per_atom": 2.0, "centre_eV": -10.8, "lower_mark_eV": -12.3, "upper_mark_eV": -4.4}, "Bi 6p": {"electrons_per_atom": 3.3, "centre_eV": -3.06, "lower_mark_eV": -6.6, "upper_mark_eV": -0.5}}, "states_at_the_fermi_level_per_eV_per_atom": 0.39, "mean_states_per_eV_per_atom_in_ranges_from_the_fermi_level": {"−1.5 to 0 eV": 0.42, "−0.3 to 0 eV": 0.44, "0 to 0.3 eV": 0.51, "0 to 1.5 eV": 0.59}, "shares_at_the_fermi_level_percent": {"La 5d": 23, "Bi 6p": 21, "Au 5d": 18, "La 4f": 2, "Bi 6s": 1, "the rest": 34}, "states_at_the_fermi_level_per_eV_per_atom_of_its_element": {"La 5d": 1.09, "La 4f": 0.11, "Au 5d": 0.094, "Bi 6s": 0.02, "Bi 6p": 0.49}}, "ground_state": {"method": "r²SCAN", "program": "our DFT code", "energy_above_hull_meV_per_atom": 36, "magnetic_order": "none"}, "notes_on_the_results": {"notes": ["Within 1.5 eV of the Fermi level the density of states, per eV and atom and averaged over about 0.1 eV, is highest (4.33) at the upper end of that range. Within 1.5 eV of the Fermi level it is lowest (0.22) at +0.55 eV."]}, "run_times": {"this_property": ["Our DFT code, r²SCAN single point with density of states (12 atoms, 8×8×8 k-mesh, 14×14×14 k-mesh for the density of states): 29 s on 16 vCPUs (AMD EPYC)."]}}